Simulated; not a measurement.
{"formula": "BaCrCdH6", "space_group": "P-6m2", "property": "relaxed structure and formation energy", "method": {"name": "r²SCAN", "program": "dft", "known_error": "On magnetic metals in our tests, it missed measured formation enthalpies by 0.08 eV per atom and volumes by 2% on average. Its competing phases and elements may have used any of our builds. Put on one zero, their energies agreed within 0.13 meV per atom in nine of ten, but about one magnetic run in fifty ended in another state."}, "notes": ["A learned potential took the relaxation's first steps, and DFT finished it. No distortion of lower symmetry was looked for, except any that an order of spins or orbitals brings, so the crystal may be unstable against one.", "The hull is built from a list of measured and predicted phases of these elements, in the same method. Most of those were relaxed by a learned potential and then loosely by DFT, which in a few left the potential's cell as it was.", "In our tests the cohesive energies of 22 transition metals missed by 0.4 eV per atom on average, and a compound carries its elements' errors in proportion.", "The states at the Fermi level are averaged over about 0.1 eV.", "The formation energy leaves out zero-point energy, which matters with so much hydrogen.", "Our list of phases has no other structure of this formula, so none was compared.", "r²SCAN can give a metal moments that are too large, or that the real one lacks, and can choose the wrong order."], "structure": {"cell": {"a": 4.946, "c": 5.091}, "sites": [["Ba", "1a", 0, 0, 0], ["Cr", "1d", "1/3", "2/3", 0.5], ["Cd", "1f", "2/3", "1/3", 0.5], ["H", "6n", 0.4773, 0.5227, 0.2623]], "relaxed_in": "r²SCAN", "before_relaxation": {"source": "a calculated one from the Alexandria database", "space_group": "P-6m2", "cell": {"a": 4.914, "c": 5.085}, "sites": [["Ba", "1a", 0, 0, 0], ["Cr", "1d", "1/3", "2/3", 0.5], ["Cd", "1f", "2/3", "1/3", 0.5], ["H", "6n", 0.4725, 0.5275, 0.2574]]}}, "values": {"formation_energy_eV_per_atom": -0.213, "energy_above_hull_meV_per_atom": 85, "cohesive_energy_eV_per_atom": 2.5, "band_gap_eV": 0.0, "states_at_fermi_level_per_eV_per_atom": 0.15, "unenhanced_sommerfeld_coefficient_mJ_per_K2_per_mol_of_atoms": 0.35, "density_g_per_cm3": 4.74, "volume_Å3_per_atom": 11.98, "magnetic_order": "ferromagnetic", "kind_of_order_is_decided_in_this_method": true, "net_moment_μB_per_formula_unit": 2.59, "dimensions_of_bonding": 3, "is_polar": false, "nearest_neighbours_Å": {"Cr–H": 1.73, "Cd–H": 2.02, "Ba–H": 2.82}, "neighbours": {"Ba": "12 H at 2.82 Å", "Cr": "6 H at 1.73 Å and 3 Cd at 2.86 Å [CrH₆ trigonal prism]", "Cd": "6 H at 2.02 Å and 3 Cr at 2.86 Å [CdH₆ trigonal prism]", "H": "1 Cr at 1.73 Å, 1 Cd at 2.02 Å and 2 Ba at 2.82 Å"}, "shortest_distances_of_other_pairs_Å": {"Ba–Cr": 3.83, "Ba–Cd": 3.83}, "lowest_mixture_of_other_formulas": [{"formula": "BaCrH5", "space_group": "Pnma", "share_of_atoms": 0.778, "formation_energy_eV_per_atom": -0.383, "structure_is_by_analogy": true}, {"formula": "Cd", "share_of_atoms": 0.111}, {"formula": "H2", "share_of_atoms": 0.111}], "energy_above_that_mixture_meV_per_atom": 85}, "notes_on_the_results": {"notes": ["Through its 12 H, Ba shares edges with 6 Ba, 6 Cr and 6 Cd. Through its 6 H, Cr shares edges with 6 Ba and 3 Cd. Through its 6 H, Cd shares edges with 6 Ba and 3 Cr.", "The formation energy is relative to bcc Ba, antiferromagnetic bcc Cr, hcp Cd and H₂ molecules.", "Its electrons could fill whole bands, but these overlap the next by at least 1.28 eV."]}, "run_times": {"relaxation_and_ground_state": ["The learned potential PET-OMat, first guess at the structure, which DFT may not use (9 atoms): 9 s on 4 vCPUs (AMD EPYC).", "r²SCAN single point, 6 runs (9 atoms): from 9 s (5×5×5 k-mesh, spin-polarised) to 35 s (1,200 k-points, spin-polarised) on 4 vCPUs (Intel Xeon), summing to 2.0 min.", "r²SCAN single point, 9 runs (spin-polarised): from 4 s to 24 s (both of those: 18 atoms, 256 k-points, light settings) on 16 vCPUs, summing to 2.3 min.", "r²SCAN relaxation, 3 runs (spin-polarised): from 14 s (9 atoms, 8×8×8 k-mesh, 7 steps) to 42 s (36 atoms, 128 k-points, 5 steps) on 16 vCPUs (Intel Xeon), summing to 75 s.", "r²SCAN single point with band energies (9 atoms, 1,200 k-points, bands at 171 k-points, spin-polarised): 8 s on 16 vCPUs (AMD EPYC).", "Together these used 68 vCPU-minutes."]}}